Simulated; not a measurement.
{"formula": "TlNiF3", "space_group": "P6_3/mmc", "property": "phonon spectrum", "method": {"name": "harmonic phonons by finite displacements in r²SCAN+U", "program": "The DFT code for the forces and phonopy 4.13 for the interpolation, with our own scripts for the force constants and sums", "known_error": "In our tests of r²SCAN on magnetic insulators, mostly with a U, the highest optical frequency at Γ, without any longitudinal shift, was typically 1% from the measured one and at worst 35% (17 crystals), and the entropy, which lacks the spins' part, up to 22% too low (4)."}, "notes": ["The force constants are from frozen waves at 4 distinct wavevectors, on a superlattice that is at least 11 Å across.", "The LO–TO splitting is from Born charges and ε∞ found by perturbation theory with PBEsol+U, on the crystal as relaxed in PBEsol+U, with a U of 6.2 eV on Ni, so the longitudinal modes and the highest frequency are less sure than the rest.", "The sums over the modes are given whether or not the crystal survives to each temperature, and leave out anharmonicity, thermal expansion and the spins' part.", "The forces are those of its calculated ferrimagnetic order at 0 K.", "An instability between the calculated wavevectors could be missed, as could a weak one to a uniform strain.", "The Debye temperature is that of a Debye spectrum with the same mean frequency, and can lie far from the usual one, which rests on the sound waves.", "The dispersion's lines are in the reciprocal axes of the conventional cell, and run from Γ up to the wave that doubles the primitive cell. A point with * is interpolated, which is least sure for the lowest branches, and can make a real mode imaginary. At ζ = 0 the longitudinal modes have their shift for that direction.", "The vibrations are calculated without spin–orbit coupling, which can shift them with such heavy atoms.", "The remaining notes are on the crystal's structure and ground state.", "In our tests on five chlorides and bromides, the gap in r²SCAN with a U was up to 1.5 eV too narrow. We have tested no fluoride, whose gap may be several eV too narrow.", "r²SCAN+U can choose the wrong magnetic order, or give one to a crystal that really has none."], "values": {"has_imaginary_modes": false, "highest_frequency_cm-1": 508, "optical_frequencies_at_gamma_cm-1": [38, 38, 39, 39, 48, 51, 51, 51, 54, 54, 54, 56, 57, 57, 60, 66, 76, 76, 86, 86, 98, 98, 101, 104, 104, 126, 127, 127, 131, 135, 145, 152, 152, 165, 176, 177, 177, 180, 180, 188, 193, 193, 195, 195, 199, 199, 200, 200, 200, 208, 212, 225, 225, 230, 236, 236, 242, 242, 252, 252, 263, 263, 270, 270, 274, 274, 275, 330, 330, 342, 342, 348, 372, 372, 379, 379, 405, 405, 406, 406, 406, 421, 423, 455, 486, 502, 508], "frequencies_at_zone_boundary_cm-1": {"A": [23, 23, 23, 23, 42, 42, 47, 47, 47, 47, 50, 50, 56, 56, 56, 56, 58, 58, 80, 80, 80, 80, 101, 101, 101, 101, 104, 104, 109, 109, 140, 140, 140, 140, 151, 151, 178, 178, 178, 178, 183, 183, 184, 184, 195, 195, 195, 195, 199, 199, 199, 199, 213, 213, 229, 229, 229, 229, 247, 247, 247, 247, 268, 268, 269, 269, 269, 269, 271, 271, 336, 336, 336, 336, 376, 376, 376, 376, 405, 405, 405, 405, 406, 406, 422, 422, 481, 481, 505, 505], "M": [38, 41, 41, 41, 43, 44, 45, 47, 48, 50, 53, 54, 56, 56, 58, 67, 68, 76, 92, 97, 104, 104, 106, 108, 108, 120, 131, 132, 133, 147, 148, 150, 150, 154, 154, 157, 160, 161, 165, 165, 172, 176, 185, 186, 192, 192, 193, 198, 198, 200, 200, 204, 221, 231, 236, 236, 237, 239, 244, 247, 255, 258, 263, 269, 277, 286, 286, 290, 290, 297, 329, 339, 340, 350, 364, 371, 372, 379, 398, 404, 404, 405, 405, 410, 424, 447, 459, 475, 486, 493], "L": [39, 39, 41, 41, 44, 44, 46, 46, 49, 49, 54, 54, 56, 56, 61, 61, 73, 73, 97, 97, 98, 98, 107, 107, 121, 121, 128, 128, 144, 144, 145, 145, 148, 148, 158, 158, 162, 162, 165, 165, 176, 176, 189, 189, 190, 190, 194, 194, 197, 197, 205, 205, 219, 219, 233, 233, 247, 247, 251, 251, 252, 252, 269, 269, 271, 271, 291, 291, 296, 296, 335, 335, 343, 343, 368, 368, 376, 376, 401, 401, 405, 405, 407, 407, 435, 435, 469, 469, 490, 490]}, "dispersion_cm-1": {"(ζ, 0, 0)": {"ζ = 0": [0, 0, 0, 38, 38, 39, 39, 48, 51, 51, 51, 54, 54, 54, 56, 57, 57, 60, 66, 76, 86, 86, 98, 98, 101, 104, 104, 109, 126, 127, 127, 131, 135, 145, 152, 153, 165, 176, 177, 179, 180, 180, 188, 193, 193, 195, 195, 199, 199, 200, 200, 200, 208, 212, 225, 230, 236, 236, 242, 242, 250, 252, 263, 263, 270, 271, 274, 274, 274, 275, 330, 330, 342, 347, 348, 372, 372, 379, 379, 405, 405, 406, 406, 421, 423, 455, 461, 486, 502, 508], "ζ = 1/4*": [29, 29, 38, 41, 41, 44, 46, 46, 47, 52, 53, 55, 56, 57, 58, 59, 64, 65, 76, 82, 93, 96, 103, 104, 105, 116, 117, 117, 125, 130, 135, 139, 141, 152, 158, 166, 167, 167, 168, 173, 178, 180, 182, 190, 191, 195, 196, 197, 198, 202, 206, 207, 218, 227, 227, 231, 234, 236, 236, 244, 251, 255, 263, 263, 272, 275, 279, 281, 283, 287, 329, 341, 342, 348, 355, 370, 372, 379, 383, 394, 404, 406, 416, 417, 434, 449, 460, 472, 495, 502], "ζ = 1/2": [38, 41, 41, 41, 43, 44, 45, 47, 48, 50, 53, 54, 56, 56, 58, 67, 68, 76, 92, 97, 104, 104, 106, 108, 108, 120, 131, 132, 133, 147, 148, 150, 150, 154, 154, 157, 160, 161, 165, 165, 172, 176, 185, 186, 192, 192, 193, 198, 198, 200, 200, 204, 221, 231, 236, 236, 237, 239, 244, 247, 255, 258, 263, 269, 277, 286, 286, 290, 290, 297, 329, 339, 340, 350, 364, 371, 372, 379, 398, 404, 404, 405, 405, 410, 424, 447, 459, 475, 486, 493]}, "(ζ, ζ, 0)": {"ζ = 0": [0, 0, 0, 38, 38, 39, 39, 48, 51, 51, 51, 54, 54, 54, 56, 57, 57, 60, 66, 76, 86, 86, 98, 98, 101, 104, 104, 109, 126, 127, 127, 131, 135, 145, 152, 153, 165, 176, 177, 179, 180, 180, 188, 193, 193, 195, 195, 199, 199, 200, 200, 200, 208, 212, 225, 230, 236, 236, 242, 242, 250, 252, 263, 263, 270, 271, 274, 274, 274, 275, 330, 330, 342, 347, 348, 372, 372, 379, 379, 405, 405, 406, 406, 421, 423, 455, 461, 486, 502, 508], "ζ = 1/3*": [40, 40, 40, 40, 43, 44, 44, 46, 49, 53, 55, 55, 57, 57, 60, 65, 69, 69, 99, 102, 102, 112, 112, 119, 126, 126, 131, 136, 136, 136, 139, 143, 143, 143, 143, 150, 169, 169, 176, 176, 178, 178, 181, 183, 184, 194, 196, 196, 209, 210, 210, 211, 211, 213, 220, 232, 232, 238, 253, 253, 265, 265, 270, 274, 276, 276, 289, 289, 289, 296, 341, 341, 341, 342, 358, 358, 384, 384, 394, 394, 398, 400, 411, 411, 448, 448, 464, 464, 482, 487], "ζ = 1/2": [38, 41, 41, 41, 43, 44, 45, 47, 48, 50, 53, 54, 56, 56, 58, 67, 68, 76, 92, 97, 104, 104, 106, 108, 108, 120, 131, 132, 133, 147, 148, 150, 150, 154, 154, 157, 160, 161, 165, 165, 172, 176, 185, 186, 192, 192, 193, 198, 198, 200, 200, 204, 221, 231, 236, 236, 237, 239, 244, 247, 255, 258, 263, 269, 277, 286, 286, 290, 290, 297, 329, 339, 340, 350, 364, 371, 372, 379, 398, 404, 404, 405, 405, 410, 424, 447, 459, 475, 486, 493]}, "(0, 0, ζ)": {"ζ = 0": [0, 0, 0, 38, 38, 39, 39, 48, 51, 51, 53, 54, 54, 54, 56, 57, 57, 60, 76, 76, 86, 86, 94, 98, 98, 101, 104, 104, 126, 127, 127, 131, 135, 145, 152, 152, 165, 176, 177, 177, 180, 180, 188, 193, 193, 195, 195, 199, 199, 200, 200, 208, 210, 212, 225, 225, 236, 236, 242, 242, 252, 252, 258, 263, 263, 270, 271, 274, 274, 275, 330, 330, 342, 342, 372, 372, 379, 379, 403, 405, 405, 406, 406, 406, 421, 423, 476, 486, 502, 508], "ζ = 1/4*": [12, 12, 23, 32, 32, 44, 44, 48, 50, 50, 52, 53, 55, 55, 56, 57, 57, 59, 77, 77, 83, 83, 96, 99, 99, 103, 103, 103, 118, 119, 131, 131, 140, 148, 148, 160, 163, 177, 177, 179, 179, 179, 187, 194, 194, 195, 195, 199, 199, 200, 200, 200, 210, 215, 226, 226, 233, 233, 244, 244, 251, 251, 262, 265, 265, 271, 271, 272, 272, 274, 332, 332, 340, 340, 373, 373, 378, 378, 405, 405, 405, 406, 406, 407, 422, 423, 478, 484, 503, 507], "ζ = 1/2": [23, 23, 23, 23, 42, 42, 47, 47, 47, 47, 50, 50, 56, 56, 56, 56, 58, 58, 80, 80, 80, 80, 101, 101, 101, 101, 104, 104, 109, 109, 140, 140, 140, 140, 151, 151, 178, 178, 178, 178, 183, 183, 184, 184, 195, 195, 195, 195, 199, 199, 199, 199, 213, 213, 229, 229, 229, 229, 247, 247, 247, 247, 268, 268, 269, 269, 269, 269, 271, 271, 336, 336, 336, 336, 376, 376, 376, 376, 405, 405, 405, 405, 406, 406, 422, 422, 481, 481, 505, 505]}}, "density_of_states": {"bin_width_cm-1": 40, "percent_of_modes": [3, 17, 8, 11, 15, 10, 10, 4, 5, 6, 5, 4, 2]}, "mean_frequency_cm-1": 209, "mean_frequency_by_element_cm-1": {"Tl": 53, "Ni": 227, "F": 254}, "debye_temperature_of_the_mean_frequency_K": 400, "widest_gap_cm-1": 32, "branch_groups": [{"branches": 70, "range_cm-1": [0, 297], "kinetic_energy_percent": {"F": 53, "Tl": 26, "Ni": 21}}, {"branches": 20, "range_cm-1": [329, 508], "kinetic_energy_percent": {"F": 83, "Ni": 17}}], "zero_point_energy_meV_per_atom": 38.8, "vibrational_free_energy_meV_per_atom": {"50 K": 38, "100 K": 34, "200 K": 15, "298 K": -13, "600 K": -142, "1000 K": -371}, "vibrational_entropy_J_per_K_mol_atoms": {"50 K": 4.7, "100 K": 11.7, "200 K": 23.5, "298 K": 32.0, "600 K": 48.4, "1000 K": 61.0}, "isochoric_heat_capacity_J_per_K_mol_atoms": {"50 K": 7.0, "100 K": 13.6, "200 K": 20.1, "298 K": 22.4, "600 K": 24.3, "1000 K": 24.7}, "isochoric_specific_heat_at_298_K_J_per_g_K": 0.35, "mean_on_site_force_constant_N_per_m": {"Tl": 39, "Ni": 212, "F": 87}, "rms_displacement_along_one_axis_at_298_K_Å": {"Tl": 0.126, "Ni": 0.08, "F": 0.115}, "rms_displacement_along_one_axis_at_0_K_Å": {"Tl": 0.041, "Ni": 0.04, "F": 0.066}, "rms_displacement_by_axis_at_298_K_Å": {"Tl": {"c": 0.133, "perpendicular to c": 0.122}, "Ni": {"c": 0.077, "perpendicular to c": 0.082}, "F": {"c": 0.113, "perpendicular to c": 0.116}}}, "structure": {"cell": {"a": 5.857, "c": 14.327}, "sites": [["Tl", "2b", 0, 0, 0.25], ["Tl", "4f", "1/3", "2/3", 0.0949], ["Ni", "2a", 0, 0, 0], ["Ni", "4f", "1/3", "2/3", 0.6545], ["F", "6h", 0.5183, 0.0366, 0.25], ["F", "12k", 0.1658, 0.3316, 0.5794]], "relaxed_in": "r²SCAN+U (U = 2.4 eV on Ni)", "starting_structure": "a calculated one from the Materials Cloud three-dimensional crystals database, as copied in the data set Massive Atomic Diversity"}, "ground_state": {"method": "r²SCAN+U", "program": "dft", "energy_above_hull_meV_per_atom": 0, "magnetic_order": "ferrimagnetic"}, "notes_on_the_results": {"notes": ["The optical frequencies at Γ are without the shift of the longitudinal modes, which takes none above the highest.", "The zone's boundary is listed only where a wave doubles the cell. The softest mode there has 73% of its kinetic energy on Tl, 14% on Ni and 13% on F, and moves the atoms mostly perpendicular to c. Tl moves furthest."]}, "run_times": {"this_property": ["r²SCAN+U single point (30 atoms, 32 k-points, spin-polarised): 38 s on 4 vCPUs (AMD EPYC).", "r²SCAN+U single point, 49 runs (spin-polarised): from 30 s (30 atoms, 32 k-points) to 99 s (60 atoms, 16 k-points) on 16 vCPUs (AMD EPYC), summing to 52 min.", "PBEsol+U single point (30 atoms, 32 k-points, spin-polarised): 27 s on 4 vCPUs (Intel Xeon).", "PBEsol+U relaxation, 2 runs (30 atoms, spin-polarised): 16 s (147 k-points, 2 steps) and 17 s (32 k-points, 5 steps) on 16 vCPUs (AMD EPYC).", "PBEsol+U single point with band energies, 3 runs (30 atoms, 147 k-points, spin-polarised): from 26 s (bands at 24 k-points) to 34 s (bands at 36 k-points) on 16 vCPUs (AMD EPYC), summing to 92 s.", "PBEsol+U DFPT permittivity and Born charges with their ground state (30 atoms, 32 k-points, further k-points of its own for the field's response, spin-polarised): 1.9 min on 16 vCPUs (AMD EPYC).", "phonopy, phonon spectrum and thermal properties from given force constants (30 atoms): 7 s on 4 vCPUs (AMD EPYC).", "phonopy, phonon density of states from given force constants (30 atoms): 4 s on 4 vCPUs (AMD EPYC).", "phonopy, phonon dispersion from given force constants (30 atoms): 3 s on 4 vCPUs (AMD EPYC).", "Together these used 15 vCPU-hours."]}}